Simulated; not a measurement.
{"formula": "V12FeSn3", "space_group": "Pmmm", "property": "magnetocrystalline anisotropy and orbital moments", "method": {"name": "r²SCAN with spin–orbit coupling, in the projected form, by second variation, summed by tetrahedra", "program": "dft", "known_error": "On 20 ferromagnetic metals in our tests, given their measured structures and orders, it had the measured easy direction for 16 and the anisotropy constant within a factor of two for 10, but another order can reverse its sign. r²SCAN has no unique form for spins that can tilt. On 60 random magnets with small cells, in the DFT code but with smearing, older PAW data and coarser k-meshes, the spin–orbit part in its multicollinear form, which we trust less, differed from the projected form's by a median of 21%, and had the other sign for 6. In the projected form, second variation came within 10% of self-consistent runs for 56 of the 58 of those that had both."}, "notes": ["The anisotropy is for 0 K, and includes the dipolar energy. We haven't tested the orbital moments against measurements.", "An element's sites are numbered as they come in the structure.", "The remaining notes are on the crystal's structure and ground state.", "r²SCAN puts the magnetic metals Cr, Fe and Co too low in energy beside many of their compounds, so one that has been made can seem unstable, most of all where that element is among its competing phases.", "r²SCAN can give a metal moments that are too large, or that the real one lacks, and can choose the wrong order."], "caution": "Some of these results are doubtful; see the notes after them.", "values": {"anisotropy_constant_MJ_per_m3": 0.0002, "anisotropy_energy_meV_per_magnetic_atom": 0.0003, "hard_axis": "c", "direction_is_clear_of_the_k_point_error": false, "spin_magnetisation_T": 0.08, "orbital_moments_μB": {"spins along b": {"V1": -0.01, "V2": 0.0, "V3": -0.003, "V4": -0.004, "V5": -0.009, "Fe": 0.041}, "spins along a": {"V1": -0.007, "V2": -0.003, "V3": -0.006, "V4": -0.002, "V5": -0.006, "Fe": 0.036}}}, "structure": {"cell": {"a": 4.879, "b": 4.862, "c": 9.743}, "sites": [["V", "2m", 0, 0.2641, 0], ["V", "2n", 0, 0.2454, 0.5], ["V", "2s", 0.5, 0, 0.113], ["V", "2s", 0.5, 0, 0.3688], ["V", "4x", 0.2614, 0.5, 0.2377], ["Fe", "1f", 0.5, 0.5, 0], ["Sn", "1h", 0.5, 0.5, 0.5], ["Sn", "2q", 0, 0, 0.2485]], "relaxed_in": "r²SCAN", "starting_structure": "a guess, made by putting other elements into a known structure and scaling its cell"}, "ground_state": {"method": "r²SCAN", "program": "dft", "energy_above_hull_meV_per_atom": 61, "magnetic_order": "ferrimagnetic", "kind_of_order_is_decided_in_this_method": false}, "notes_on_the_results": {"notes": ["Spin–orbit coupling is added to the collinear state by second variation. In r²SCAN the spin moments within atomic spheres are V1 0.34, V2 0.05, V3 0.20, V4 0.04, V5 0.35, Fe −2.08 μB. The magnetic atoms are taken to be those of Fe.", "The easiest direction comes out as b. Spins along a cost 0.0003 meV per magnetic atom more, and along c, the hardest, 0.1642. The barrier between the first two is K = 0.0002 MJ/m³, to within about 0.0100 from the k-points and how they are summed. K is too near its error, so which direction is easier isn't settled.", "In meV per magnetic atom, the energy along a less that along b is made of +0.0239 from spin–orbit coupling in second variation with smearing, −0.0289 from removing the smearing and +0.0053 from the dipolar fields between the atoms (without a sample's shape). Half the change in each element's spin–orbit energy is V +0.0315, Fe +0.0034, Sn −0.0093. That splits what two elements cause together equally between them, and would add up to the first part if second order were exact. The shares leave out what removing the smearing adds, so they are at best a rough guide to which element causes the anisotropy.", "Orbital moments are means over a site's atoms, projected on orthogonalised (Löwdin) atomic orbitals, in second variation, and positive where parallel to the atom's spin.", "The anisotropy field 2|K|/M would be 0.0064 T and the hardness 0.20, but no field, magnetic hardness or energy product is given as a value, since K's sign isn't settled.", "The dipolar part is summed over the spin density of the run without spin–orbit coupling. It leaves out each atom's field on itself, taking an atom to be all the points that lie nearest to it. With touching spheres as the atoms, it would be +0.0056 meV per magnetic atom, in place of +0.0053.", "In its projected form, r²SCAN sees the spin density only along the direction that is being tested, so a tilt of the spins away from that direction has no exchange field.", "The finest k-mesh has 1,280 points. The directions' energies are summed on it by tetrahedra, which have no smearing but converge more slowly with the k-mesh. The density, the spin and orbital moments and the elements' shares have a Gaussian smearing of 0.1 eV. The PAW data and the cutoff, of 561 eV, are the defaults of the DFT code.", "The remaining notes are on the crystal's structure and ground state.", "The magnetic order is undecided, since the lowest states are too close to rank with confidence."]}, "run_times": {"this_property": ["r²SCAN single point (16 atoms, 160 k-points, spin-polarised): 42 s on 8 vCPUs (Intel Xeon).", "NumPy and SciPy, dipolar sum over the spin density: 8 s on 8 vCPUs (Intel Xeon).", "r²SCAN single point with force-theorem magnetic anisotropy, continued from the converged state (16 atoms, 160 k-points, 1,280-point k-mesh for the non-self-consistent bands, spin-polarised): 5.2 min on 8 vCPUs (Intel Xeon).", "Together these used 48 vCPU-minutes."]}}